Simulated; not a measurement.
{"material": "amorphous Sb₄₈Ge₅Se₄₇", "nominal_atomic_percent": {"Ge": 5.0, "Sb": 48.0, "Se": 47.0}, "how_its_cells_were_made": "A learned potential (a NEP) cooled 6 melts of about 100 atoms (starting temperature 1200 K) at 0.7 to 2.1 K/ps, under 0.3 GPa, and another, PET-MAD, annealed them. VASP, in r²SCAN+rVV10 without spin, then relaxed each glass's atoms and volume at 0 K. The melts were cooled under a load, which was chosen to bring six trial glasses near their measured densities. So fast a quench leaves more disorder than a real glass has, and the composition may really crystallise or unmix.", "cell": "Number 4 of 6. One cell's values scatter about the glass's.", "atoms_in_the_cell": {"Ge": 5, "Sb": 48, "Se": 47}, "structure": {"method": "A learned potential's quench, last relaxed in r²SCAN+rVV10 by our DFT code.", "cubic_cell_side_angstrom": 14.545, "positions_angstrom": {"Ge": [[14.02, 10.75, 7.63], [10.06, 2.54, 8.86], [11.9, 11.76, 4.95], [5.02, 13.27, 11.62], [4.12, 6.51, 1.07]], "Sb": [[14.43, 10.36, 12.11], [9.76, 14.46, 12.84], [5.84, 6.34, 11.39], [11.92, 10.79, 13.49], [8.39, 7.59, 7.47], [12.97, 6.89, 13.96], [1.83, 4.54, 11.97], [13.91, 8.4, 1.68], [1.68, 14.32, 10.72], [13.14, 3.91, 10.76], [5.31, 5.01, 7.71], [3.31, 8.24, 7.07], [2.65, 0.3, 6.9], [3.49, 13.95, 2.64], [1.02, 10.28, 0.23], [10.93, 3.38, 0.83], [14.51, 3.46, 6.42], [9.08, 4.94, 9.51], [11.35, 7.86, 10.1], [2.26, 7.87, 4.26], [14.1, 5.49, 8.52], [11.22, 5.53, 4.32], [6.95, 12.71, 2.45], [14.45, 2.16, 2.51], [4.24, 3.73, 5.37], [6.17, 2.04, 10.48], [14.08, 12.28, 1.68], [0.97, 0.07, 0.77], [4.13, 10.99, 6.51], [4.44, 8.98, 14.52], [8.36, 10.31, 6.48], [5.94, 4.62, 0.41], [10.29, 0.02, 2.83], [7.68, 6.48, 13.63], [13.8, 9.9, 5.11], [13.78, 1.08, 13.25], [4.26, 1.83, 1.24], [5.18, 9.79, 10.01], [2.93, 11.46, 9.16], [7.87, 1.52, 6.37], [6.38, 2.11, 3.27], [9.94, 11.81, 11.68], [11.06, 9.16, 1.89], [8.24, 7.34, 4.47], [2.39, 3.67, 2.57], [1.19, 11.86, 4.07], [12.77, 0.06, 6.99], [10.66, 12.54, 7.23]], "Se": [[5.02, 12.62, 0.8], [10.85, 2.52, 3.26], [12.9, 13.93, 4.42], [2.08, 4.99, 6.14], [7.01, 8.75, 0.12], [13.72, 5.49, 4.38], [2.08, 1.89, 12.34], [10.96, 8.4, 13.1], [5.72, 7.27, 6.48], [13.9, 13.51, 11.67], [9.03, 13.85, 5.01], [8.94, 8.56, 10.31], [7.7, 4.25, 6.99], [4.7, 13.88, 9.39], [11.91, 10.68, 8.75], [0.17, 13.03, 7.81], [14.53, 7.71, 12.08], [10.94, 6.46, 7.77], [3.93, 8.04, 12.08], [8.34, 0.82, 9.07], [6.38, 11.36, 7.86], [11.71, 14.52, 0.02], [6.28, 11.26, 11.81], [7.88, 0.62, 1.61], [2.98, 10.15, 3.21], [7.89, 3.6, 11.65], [8.63, 12.39, 13.88], [13.52, 3.62, 0.52], [5.49, 13.66, 4.38], [2.05, 1.16, 4.57], [11.92, 1.71, 10.09], [10.65, 5.83, 1.72], [4.78, 1.87, 7.13], [7.33, 4.4, 2.61], [11.06, 5.34, 11.42], [4.49, 6.79, 3.44], [7.03, 9.63, 4.39], [10.47, 2.31, 6.53], [1.17, 1.85, 8.34], [1.07, 9.39, 8.77], [2.0, 5.16, 9.5], [10.83, 8.18, 4.42], [4.45, 4.2, 12.11], [6.25, 0.53, 12.57], [10.37, 11.32, 3.18], [1.95, 5.54, 0.75], [2.9, 12.88, 12.6]]}}, "density": {"method": "The volume that VASP's r²SCAN+rVV10 gave after the learned potential's quench.", "known_error": "It was about 4% under the measured density in 32 chalcogenide glasses and films.", "g_per_cm3": 5.35}, "thermal_conductivity": {"method": "Calculated by the harmonic theory of Allen and Feldman, in r²SCAN+rVV10 without spin, by our plane-wave PAW DFT code. That relaxed the cell's atoms again at its volume, to 0.003 eV/Å, and found its force constants by perturbation theory, at 300 eV and Γ. They were interpolated to 4×4×4 wavevectors, with the long-ranged forces of the Born charges. A mode's diffusivity sums its couplings to the others by the heat flux, and we gave that sum's delta function a Gaussian's standard deviation of 0.33 meV, which is four spacings of the lower half of the modes. The modes have Bose–Einstein statistics, and the structure is frozen at every temperature. Anharmonicity, the long free paths of sound waves, any electrons' heat and a film's interfaces are left out.", "known_error": "It usually reads low, and it failed its check on changes. For about 35 chalcogenide glasses and films at room temperature, it gave a median of about 0.75 of the measured value, and 0.6 to 1.15 for eight in ten. Most bulk selenides read about 0.7, as did Ge₂Sb₂Te₅, the best-measured film, while one laboratory's films and two Te-rich glasses mostly read high. It followed the changes among bulk Ge–Ga–Se glasses, but among like tellurides it did worse than assuming none. Other temperatures are unchecked, and many such glasses soften or crystallise below 600 K.", "at_300_k_w_per_m_k": 0.16, "along_x_y_and_z_at_300_k_w_per_m_k": [0.169, 0.166, 0.146], "by_temperature_w_per_m_k": {"100 K": 0.147, "150 K": 0.154, "200 K": 0.158, "250 K": 0.159, "300 K": 0.16, "400 K": 0.161, "500 K": 0.161, "600 K": 0.162}}, "dielectric_response": {"method": "Perturbation theory in r²SCAN+rVV10 by our DFT code, on one shifted k-point, with the ions' part from the harmonic modes at Γ. One soft mode can dominate that part in a cell.", "known_error": "These weren't checked against measurements, and defect levels in a quenched cell's gap can inflate them. In 99 chalcogenide cells the electronic constant was a median 6% above that of a method in VASP, and the static one 9%. In this cell, the program warned that the k-points may be too few for this response.", "electronic_dielectric_constant": 12.9, "static_dielectric_constant": 31.0, "mean_born_charges_e": {"Ge": 2.02, "Sb": 2.02, "Se": -2.28}}, "notes_on_the_results": {"remarks": ["1 of the 6 melts showed Bragg peaks at first, and ended amorphous only when cooled again, faster."]}, "run_times": ["r²SCAN+rVV10 relaxation, perturbation theory with a field and Allen–Feldman sums in our DFT code (100 atoms): 1,097 s on 16 vCPUs (AMD EPYC)."]}